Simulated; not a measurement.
{"formula": "Cs2Pb(SO4)2", "space_group": "R-3m", "property": "effective masses", "method": {"name": "r²SCAN without spin–orbit coupling or phonons, as the bare bands' conductivity masses, averaged over each edge's carriers at 300 K", "program": "The DFT code and BoltzTraP2 26.3.1"}, "notes": ["A carrier's mass is the harmonic mean over directions.", "The distance to the next band is the least at one k-point, among the states within 0.1 eV of the edge.", "Spin–orbit coupling on its heavy atoms can change the masses markedly.", "Values are capped at 50 mₑ. A heavier mass is only rough, and the interpolation's noise can make it far too light.", "Coordinates of k are in the reciprocal axes of the conventional cell.", "The remaining notes are on the crystal's structure and ground state.", "The gap in r²SCAN is typically 20 to 30% too narrow, by our tests.", "With spin–orbit coupling a gap in r²SCAN is usually too narrow, so it needn't be nearer the real one than the gap without."], "caution": "Some of these results are doubtful; see the notes after them.", "values": {"electron_mass_mₑ": 1.3, "electron_masses_by_direction_mₑ": {"in the ab plane": 1.0, "along c": 3.2}, "electron_density_of_states_mass_mₑ": 3.1, "effective_density_of_conduction_states_at_300_K_per_cm3": 1.4e+20, "conduction_bottom_at": "zone-boundary point k = (0.5, 0, 0.5)", "distance_to_the_next_conduction_band_eV": 0.81, "hole_mass_mₑ": 3.3, "hole_masses_by_direction_mₑ": {"in the ab plane": 2.2, "along c": "over 50"}, "hole_density_of_states_mass_mₑ": 8.2, "effective_density_of_valence_states_at_300_K_per_cm3": 5.9e+20, "valence_top_at": "near k = (0.33, 0.34, 0.21)", "distance_to_the_next_valence_band_eV": 0.3}, "structure": {"cell": {"a": 5.715, "c": 23.186}, "sites": [["Cs", "6c", 0, 0, 0.203], ["Pb", "3a", 0, 0, 0], ["S", "6c", 0, 0, 0.3916], ["O", "6c", 0, 0, 0.3284], ["O", "18h", 0.1417, 0.8583, 0.5861]], "relaxed_in": "r²SCAN", "starting_structure": "a calculated one, made by putting other elements into a structure from the Materials Project or the Crystallography Open Database and relaxing it with the learned potential PET-OMat"}, "ground_state": {"method": "r²SCAN", "program": "dft", "energy_above_hull_meV_per_atom": 11, "magnetic_order": "none"}, "notes_on_the_results": {"notes": ["Holes, whose edge lies at a point near k = (0.33, 0.34, 0.21): 2.22 mₑ in the ab plane and 1300 along c, with a harmonic mean of 3.32. Their density-of-states mass, with all bands and valleys, is 8.19 mₑ. At the edge's own wavevector, the next band lies 0.50 eV lower. Among the states within 0.1 eV of the edge, that vertical distance falls to about 0.30 eV."], "on_the_method": {"known_error": "We have no test on bands as narrow as its holes', whose masses depend strongly on the functional, and whose real carriers often hop as small polarons."}}, "run_times": {"this_property": ["r²SCAN single point with band energies, 2 runs (13 atoms, 49 k-points): 8 s (bands at 32 k-points) and 10 s (bands at 1 k-point) on 4 vCPUs (Intel Xeon).", "r²SCAN single point with band energies, 4 runs (13 atoms, 49 k-points): from 8 s (bands at 320 k-points) to 20 s (bands at 211 k-points) on 16 vCPUs, summing to 48 s.", "BoltzTraP2, band interpolation and Boltzmann transport (13 atoms, 7 bands, 369 irreducible k-points): 6 s on 4 vCPUs (Intel Xeon).", "Together these used 14 vCPU-minutes."]}}